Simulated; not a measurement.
{"formula": "Ca2MgBi2", "space_group": "Ibam", "property": "Bader charges", "method": {"name": "r²SCAN+rVV10, with Bader's analysis of the density", "program": "our DFT code", "known_error": "In our tests on over 100 crystals, our DFT code's and VASP's mean charges of an element differed by 0.01 e in the median, and by about 0.3 e at most, in perchlorates, where our DFT code's match a calculation with all the electrons."}, "notes": ["A Bader charge is not an oxidation state: in a salt it's usually smaller, and in an alloy it also counts how the atoms share the space.", "Our own script averages the atoms' charges, and gives any maximum of the density on a bond between two like atoms of a non-metal or metalloid to those atoms.", "The values leave out spin–orbit coupling.", "The remaining notes are on the crystal's structure and ground state.", "The ground state's two gaps alone don't show whether spin–orbit coupling has inverted the bands.", "Without spin–orbit coupling, the gap in r²SCAN+rVV10 of a compound of Pb, Bi or Po can be far wider than the real one, as it is in PbTe and Bi₂Te₃.", "With spin–orbit coupling a gap in r²SCAN+rVV10 is usually too narrow, unless the bands are inverted, so it needn't be nearer the real one than the gap without."], "structure": {"cell": {"a": 7.472, "b": 12.992, "c": 6.551}, "sites": [["Ca", "8j", 0.1703, 0.3643, 0], ["Mg", "4a", 0, 0, 0.25], ["Bi", "8j", 0.2403, 0.1213, 0]], "relaxed_in": "r²SCAN+rVV10", "starting_structure": "a calculated one from the Alexandria database"}, "values": {"mean_charges_e": {"Ca": 1.41, "Mg": 1.49, "Bi": -2.15}, "mean_basin_volumes_Å3": {"Ca": 16.6, "Mg": 7.7, "Bi": 59.0}}, "ground_state": {"method": "r²SCAN+rVV10", "program": "our DFT code", "energy_above_hull_meV_per_atom": 51, "magnetic_order": "none"}, "notes_on_the_results": {"notes": ["The remaining notes are on the crystal's structure and ground state.", "The crystal lies 51 meV per atom above another structure of this formula, one from OQMD in space group Cmc2_1."]}, "run_times": {"this_property": ["Our DFT code, r²SCAN+rVV10 single point with Bader charges (10 atoms, 135 k-points): 19 s on 4 vCPUs (AMD EPYC)."]}}